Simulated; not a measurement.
{"formula": "InGa3O6", "space_group": "Cm", "property": "surface energy and band edges", "of": {"face": "(1 1 -1)", "terminations": ["O, with O at 0.64 Å and In at 0.88 Å beneath it as cut", "O, with GaO at 0.31 Å beneath it as cut"]}, "method": {"name": "r²SCAN on a slab", "program": "dft"}, "notes": ["The cut breaks 9.8 Ga–O (1.84 to 2.17 Å) and 4.9 In–O (2.15 to 2.20 Å) bonds per nm², for the two new faces together.", "The slab's two sides differ, so its energy and stress are their means, and any pair of numbers is in the order of the terminations.", "The slab is bare and stoichiometric. A learned potential (PET-OMat) chose its cut.", "The remaining notes are on the crystal's structure and ground state.", "The gap of an oxide of Zn, Cd, In or tetravalent Sn in r²SCAN is often half the real one."], "caution": "Some of these results are doubtful; see the notes after them.", "values": {"mean_surface_energy_J_per_m2": null, "ionisation_energy_eV": null, "electron_affinity_eV": null}, "structure": {"cell": {"a": 11.506, "b": 3.174, "c": 6.763, "beta": 109.02}, "sites": [["In", "2a", 0, 0, 0], ["Ga", "2a", 0.2506, 0, 0.656], ["Ga", "2a", 0.4943, 0, 0.5226], ["Ga", "2a", 0.7876, 0, 0.2452], ["O", "2a", 0.3602, 0, 0.9164], ["O", "2a", 0.3065, 0, 0.4133], ["O", "2a", 0.6669, 0, 0.5822], ["O", "2a", 0.6329, 0, 0.074], ["O", "2a", 0.9572, 0, 0.291], ["O", "2a", 0.9924, 0, 0.6826]], "relaxed_in": "r²SCAN", "starting_structure": "a calculated one from the Alexandria database", "slab": {"atoms": 60, "thickness_A": 17.1, "surface_cell": {"a": 5.97, "b": 7.48, "gamma": 113.6}}}, "ground_state": {"method": "r²SCAN", "program": "dft", "energy_above_hull_meV_per_atom": 96, "magnetic_order": "none"}, "notes_on_the_results": {"notes": ["As cut, the slab has an electric field inside, from a polar cut or from charge that passes between its sides, and it wasn't relaxed. Another termination of this face needn't have one. Such a field tilts a slab's levels, and makes its energy depend on its thickness. So its figures are unreliable, and none is given as a value.", "The remaining notes are on the crystal's structure and ground state.", "The crystal's relaxation moved far from the starting structure."], "on_the_method": {"known_error": "None applies, since it gives no value."}}, "run_times": {"this_property": ["The learned potential PET-OMat, first guess at the structure, which DFT may not use (10 atoms): 10 s on 4 vCPUs (Intel Xeon).", "The learned potential PET-OMat, screening and relaxations of candidate slabs, 6 runs (at most 128 atoms): from 89 s (1 face) to 5.6 min (13 faces) on 16 vCPUs (Intel Xeon), summing to 15 min.", "r²SCAN single point, 24 runs: from 16 s (20 atoms, 72 k-points) to 6.3 min (120 atoms, 40 k-points, cell with vacuum) on 16 vCPUs (AMD EPYC), summing to 40 min.", "r²SCAN single point, 8 runs: from 13 s (10 atoms, 112 k-points) to 3.2 min (10 atoms, 1,800 k-points) on 4 vCPUs, summing to 5.4 min.", "r²SCAN single point with band energies, 2 runs (10 atoms, bands at 1 k-point): 7 s (96 k-points) and 8 s (60 k-points) on 4 vCPUs (AMD EPYC).", "HSE06 single point with band energies (10 atoms, 96 k-points, bands at 3 k-points): 16 s on 16 vCPUs (AMD EPYC).", "Together these used 15 vCPU-hours.", "These runs were for 8 cuts of its faces together."]}}